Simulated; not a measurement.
{"formula": "La2ScRh3Sb4", "space_group": "P-4m2", "property": "electric field gradients and quadrupole couplings", "method": {"name": "r²SCAN", "program": "dft", "known_error": "In our tests on 74 crystals, 83 quadrupole couplings of various elements lay typically 10% from the measured ones, and within 25% four times in five, though small ones can be far off."}, "notes": ["The gradients are for atoms at rest. Vzz is the tensor's principal value of largest size. A coupling is the size of eQVzz/h, for the isotope's tabulated quadrupole moment Q (Stone, IAEA, INDC(NDS)-0833, 2021). A site's number counts its element's sites in the structure's order.", "Spin–orbit coupling is left out, which can move the gradients at and beside Sb. In our tests it moved some heavy elements' by next to nothing, and Bi's in Bi₂Se₃ by over half."], "caution": "Some of these results are doubtful; see the notes after them.", "values": {"sites": {"La": {"Vzz_1e21_V_per_m2": 2.84, "asymmetry": 0.29, "isotope": "139La", "quadrupole_coupling_size_MHz": 14.1, "highest_NQR_line_MHz": 3.01}, "Sc": {"Vzz_1e21_V_per_m2": 0.51, "asymmetry": 0.0, "isotope": "45Sc", "quadrupole_coupling_size_MHz": 2.72, "highest_NQR_line_MHz": 0.582}, "Rh1": {"Vzz_1e21_V_per_m2": 1.84, "asymmetry": 0.0}, "Rh2": {"Vzz_1e21_V_per_m2": -4.28, "asymmetry": 0.18}, "Sb1": {"Vzz_1e21_V_per_m2": -16.2, "asymmetry": 0.0, "Vzz_axis": "along c", "isotope": "121Sb", "quadrupole_coupling_size_MHz": 213, "highest_NQR_line_MHz": 63.9}, "Sb2": {"Vzz_1e21_V_per_m2": -17.4, "asymmetry": 0.0, "Vzz_axis": "along c", "isotope": "121Sb", "quadrupole_coupling_size_MHz": 228, "highest_NQR_line_MHz": 68.4}, "Sb3": {"Vzz_1e21_V_per_m2": -11.8, "asymmetry": 0.8, "Vzz_axis": "at right angles to c", "isotope": "121Sb", "quadrupole_coupling_size_MHz": 155, "highest_NQR_line_MHz": 42.4}}}, "structure": {"cell": {"a": 4.542, "c": 11.168}, "sites": [["La", "2g", 0, 0.5, 0.266], ["Sc", "1a", 0, 0, 0], ["Rh", "1b", 0.5, 0.5, 0], ["Rh", "2g", 0, 0.5, 0.6151], ["Sb", "1c", 0.5, 0.5, 0.5], ["Sb", "1d", 0, 0, 0.5], ["Sb", "2g", 0, 0.5, 0.8516]], "relaxed_in": "r²SCAN", "starting_structure": "a calculated one from the Alexandria database"}, "ground_state": {"method": "r²SCAN", "program": "dft", "energy_above_hull_meV_per_atom": 106, "magnetic_order": "none"}, "notes_on_the_results": {"notes": ["By Löwdin's projections, Sb1's p orbital along the axis of Vzz holds 1.25 electrons, and the two across it 1.05 each on average; Sb2's p orbital along the axis of Vzz holds 1.25 electrons, and the two across it 1.04 each on average; Sb3's p orbital along the axis of Vzz holds 1.32 electrons, and the two across it 1.23 each on average. These counts move charge from anions to cations, so they compare only between sites with like neighbours, and to about 0.03 electron. In our tests such counts followed large changes of a gradient, but not always those of about 10%.", "At La, Sc, Rh1 and Rh2, a coarser mesh of k-points may change the gradient by up to a quarter, or by 0.04 × 10²¹ V/m² where it is small."]}, "run_times": {"this_property": ["r²SCAN single point with electric field gradients (10 atoms, 1,620 k-points): 23 s on 16 vCPUs (AMD EPYC).", "r²SCAN single point with electric field gradients (10 atoms, 784 k-points): 91 s on 4 vCPUs (Intel Xeon).", "r²SCAN single point (10 atoms, 384 k-points): 42 s on 4 vCPUs (AMD EPYC).", "Together these used 15 vCPU-minutes."]}}